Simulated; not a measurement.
{"formula": "CaAl3Ge", "space_group": "I4mm", "property": "plasma frequency and Fermi velocity", "method": {"name": "r²SCAN", "program": "The DFT code and BoltzTraP2 26.3.1", "known_error": "In our tests on 28 metals, its plasma frequencies missed the measured ones by 13% in the median and were mostly too high, most of all in the magnets Fe and FeSn, at 1.7 and 2.6 times the measured."}, "notes": ["BoltzTraP2 interpolated the bands from 4242 irreducible k-points. The sums over the Fermi surface are at 300 K, without spin–orbit coupling. The plasma frequency is Drude's, unscreened. All electrons are taken to have one mean free path λ, which isn't calculated. Correlations that make electrons heavier are left out."], "structure": {"cell": {"a": 4.309, "c": 11.012}, "sites": [["Ca", "2a", 0, 0, 0], ["Al", "2a", 0, 0, 0.38], ["Al", "4b", 0, 0.5, 0.2477], ["Ge", "2a", 0, 0, 0.6096]], "relaxed_in": "r²SCAN", "starting_structure": "a calculated one from the Alexandria database"}, "values": {"plasma_frequency_eV": 5.47, "rms_fermi_velocity_1e5_m_per_s": 6.91, "resistivity_times_mean_free_path_1e-16_ohm_m2": 12.5, "lowest_plasma_frequency_eV": 4.46, "highest_plasma_frequency_eV": 5.91, "resistivity_times_mean_free_path_along_best_axis_1e-16_ohm_m2": 11.5, "resistivity_times_mean_free_path_along_worst_axis_1e-16_ohm_m2": 15.1}, "ground_state": {"method": "r²SCAN", "program": "dft", "energy_above_hull_meV_per_atom": 90, "magnetic_order": "none"}, "notes_on_the_results": {"notes": ["The plasma frequency is 5.91 eV in the ab plane and 4.46 along c, with a root mean square of 5.47. On their own k-mesh, these sums have 0.49 states per eV and atom at the Fermi level.", "The resistivity times λ is 11.5 × 10⁻¹⁶ Ω m² in the ab plane and 15.1 along c, with a harmonic mean of 12.5.", "The remaining notes are on the crystal's structure and ground state.", "The crystal's relaxation began in space group Cm with 5 atoms in the primitive cell, and ended within 0.03 Å of the higher symmetry of space group I4mm."]}, "run_times": {"this_property": ["r²SCAN single point with band energies (5 atoms, 567 k-points, bands at 221 k-points): 14 s on 4 vCPUs (AMD EPYC).", "r²SCAN single point with band energies, 7 runs (5 atoms, 567 k-points): from 8 s (bands at 524 k-points) to 18 s (bands at 2,121 k-points) on 16 vCPUs (AMD EPYC), summing to 87 s.", "BoltzTraP2, band interpolation and Boltzmann transport, 3 runs (5 atoms, 4 bands): from 11 s (221 irreducible k-points) to 18 s (1,587 irreducible k-points) on 4 vCPUs (Intel Xeon), summing to 42 s.", "BoltzTraP2, band interpolation and Boltzmann transport (5 atoms, 4 bands, 4,242 irreducible k-points): 42 s on 32 vCPUs (AMD EPYC).", "Together these used 49 vCPU-minutes."]}}